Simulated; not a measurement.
{"property": "how strain changes a hop's barrier", "host": "zircon-type ZrSiO4", "formula": "ZrSiO4", "defect": "an interstitial Be", "symbol": "Be_i", "method": "Plane-wave PAW DFT, in a supercell of 180 sites with one k-point away from Γ, Gaussian smearing of 0.01 eV and no symmetry, at 0 K and without vibrations, dispersion or spin–orbit coupling. The starts are the lowest form and the highest saddle of the lowest path for long-range travel that a search with elastic bands had found in r²SCAN, without strain and with an older build. r²SCAN relaxed the atoms to 0.005 eV/Å without strain, and to 0.01 at each strain of the series. The saddle, to twice those forces, came from a minimum-mode search that tested its curvature and order once but not its ends, and was mostly followed by relaxations across that mode and our own Newton steps along it. HSE06 and PBEsol each moved the atoms again, without strain. Each method has its own lattice and elastic constants, and its cutoff's middle is 570 eV in r²SCAN, 510 eV in HSE06 and 510 eV in PBEsol. Each relaxed cell was searched for lower electronic states. A strained one starts from the unstrained structure and magnetic order, so another form may come lower under strain. Dipoles come from the stress less the perfect supercell's, averaged over the defect's own symmetry. Charged formation energies have Kumagai and Oba's correction, with r²SCAN's static permittivity and its slope in the strain. Their dipoles take the band edge's own slope, in place of the program's estimated offset. A barrier is a plain difference of energies.", "known_error": "This kind missed its check against measurements. The main methods missed five measured migration volumes, all small, by 93% of their mean size on average. Only one was in a host with a gap, germanium, where r²SCAN has the right sign but over twice the size. No saddle's anisotropy was checked. A migration volume can depend on the supercell's size, mostly in oxides and Ge. In r²SCAN a larger supercell changed 13 of 77 migration volumes by over 10% and 0.5 Å³, with a median of 19% among those. Ten of them were among the 32 in oxides, and two among the five in Ge.", "definitions": "Strain and stress are positive in tension. The conventional cell's a lies along x and its b in the plane of x and y, and tensors are listed as xx, yy, zz, yz, xz and xy. The elastic dipole is minus the formation energy's slope in the strain, with the atoms' chemical potentials fixed. The relaxation volume is that energy's slope in the pressure, where 1 Å³ is 6.24 meV/GPa. It's the crystal's change of volume at a fixed number of sites. An atom's listed neighbours are only its nearest, and may leave out bonds that are over about a tenth longer. A charged defect's values depend on where its electrons go, and have the Fermi level tied to the valence band's top unless they name the conduction band. Where a strain splits either edge, dipoles and slopes take its mean. The barrier is the saddle's energy over the lowest form's, which needn't lie beside it, and leaves out the defect's formation. The migration dipole is the saddle's less the mean over the lowest form's orientations, and a positive migration volume means that pressure raises the barrier. Under biaxial strain the crystal is a film on the named plane with a free face, and under uniaxial stress a bar along the named direction with free sides, both by linear elasticity. Slopes are for the printed orientation under each equivalent plane or direction. The series takes at each sign the one that lowers the energy most, as if the defect could turn, and does so for the form and the saddle separately, so it gives the easiest copy of this hop, which needn't be enough for long-range travel. The barrier's slopes hold only while a strain splits the lowest form's orientations by less than kT.", "notes": ["This charge needn't be the stable one at a given Fermi level.", "Without strain, one such path runs only along one line, or any equivalent one, and the search found none as low that spreads further."], "host_crystal": {"space_group": "I4_1/amd", "a_b_c_Å": {"r²SCAN": [6.623, 6.623, 5.988], "HSE06": [6.616, 6.616, 5.966], "PBEsol": [6.616, 6.616, 5.976]}, "volume_per_atom_Å3": {"r²SCAN": 10.94, "HSE06": 10.88, "PBEsol": 10.9}, "bulk_modulus_GPa": {"r²SCAN": 223, "HSE06": 223, "PBEsol": 217}, "elastic_constants_in_r²SCAN_GPa": {"C11": 417, "C12": 66, "C13": 154, "C33": 480, "C44": 110, "C66": 49}, "band_gap_eV": {"r²SCAN": 5.24, "HSE06": 6.49, "PBEsol": 4.7}, "gap_under_pressure_meV_per_GPa": {"r²SCAN": 27.6, "HSE06": 27.5, "PBEsol": 25.8}}, "lowest_form": {"charge": 2, "net_spin_μB": 0, "structure_in_r²SCAN": {"point_group_within_0.1_Å": "2", "in_words": "One Be lies between the sites, with 4 O at 1.62 to 1.67 Å and 1 Si at 2.27 Å.", "nearest_atoms_Å": ["Be 0.00 0.00 0.00", "O 1.53 -0.24 -0.47", "O -0.24 1.53 0.47", "O -1.32 -0.28 -0.97", "O -0.28 -1.32 0.97", "Si -1.60 -1.60 0.00"]}, "Bader_charges_and_volumes_in_r²SCAN": "Be +1.75 e and 1.3 Å³; the perfect host's O -1.52 e and 13.3 Å³; the perfect host's Si +3.32 e and 2.8 Å³; the perfect host's Zr +2.77 e and 9.6 Å³", "elastic_dipole_eV": {"r²SCAN": [5.8, 5.8, 4.4, -1.0, 1.0, 1.3], "HSE06": [5.3, 5.3, 5.2, -1.1, 1.1, 1.3], "PBEsol": [5.0, 5.0, 5.1, -0.7, 0.7, 1.2]}, "relaxation_volume_Å3": {"r²SCAN": 4.0, "HSE06": 3.8, "PBEsol": 3.7}, "relaxation_volume_with_the_Fermi_level_at_the_conduction_band_Å3": {"r²SCAN": 12.8, "HSE06": 12.6, "PBEsol": 12.0}}, "saddle": {"charge": 2, "net_spin_μB": 0, "structure_in_r²SCAN": {"point_group_within_0.1_Å": "1", "in_words": "One Be lies between the sites, with 3 O at 1.57 to 1.60 Å.", "nearest_atoms_Å": ["Be 0.00 0.00 0.00", "O 0.53 1.37 0.56", "O 0.52 -1.49 0.03", "O -1.31 0.30 -0.88"]}, "Bader_charges_and_volumes_in_r²SCAN": "Be +1.76 e and 1.4 Å³", "elastic_dipole_eV": {"r²SCAN": [6.8, 7.4, 3.9, 3.3, -0.2, 0.7], "HSE06": [6.3, 6.9, 4.6, 3.3, -0.2, 0.7], "PBEsol": [5.6, 6.6, 4.6, 2.7, 0.1, 0.6]}, "relaxation_volume_Å3": {"r²SCAN": 4.6, "HSE06": 4.4, "PBEsol": 4.3}, "relaxation_volume_with_the_Fermi_level_at_the_conduction_band_Å3": {"r²SCAN": 13.4, "HSE06": 13.3, "PBEsol": 12.6}}, "hop": {"largest_moves_between_its_ends": "Be by (0.4, 0.2, -0.7) Å", "barrier_eV": {"r²SCAN": 0.36, "HSE06": 0.36, "PBEsol": 0.33}, "migration_dipole_eV": {"r²SCAN": [1.0, 1.6, -0.5, 3.3, -0.2, 0.7], "HSE06": [1.0, 1.6, -0.6, 3.3, -0.2, 0.7], "PBEsol": [0.6, 1.6, -0.5, 2.7, 0.1, 0.6]}, "migration_volume_Å3": {"r²SCAN": 0.7, "HSE06": 0.7, "PBEsol": 0.6}, "slopes_of_the_barrier": {"meV_per_%_of_biaxial_strain": {"(0 0 1)": {"r²SCAN": -30, "HSE06": -30, "PBEsol": -25}}, "meV_per_%_of_strain_under_uniaxial_stress": {"[1 0 0]": {"r²SCAN": -11, "HSE06": -11, "PBEsol": -7}, "[0 1 0]": {"r²SCAN": -18, "HSE06": -17, "PBEsol": -17}}}, "classical_rates_with_an_assumed_prefactor_of_1e13_per_s": {"at_400_°C": {"log10_of_hops_per_s": {"r²SCAN": 10.3, "HSE06": 10.3, "PBEsol": 10.6}, "factor_at_1_GPa_of_pressure": {"r²SCAN": 0.93, "HSE06": 0.93, "PBEsol": 0.94}, "range_of_the_methods_in_decades": 0.3}}}, "agreement_of_the_methods": "Each of the defect's volumes and slopes has 3 methods. Of the 8 that aren't close to zero, they agree on every sign, and their range is a median 7% of the largest size.", "series_in_r²SCAN": {"hydrostatic_pressure": {"volume_change_%": [-1.5, 0.0, 1.5], "pressure_GPa": [3.48, 0.0, -3.21], "lowest_form": {"mean_distance_from_Be_to_its_4_nearest_O_Å": [1.635, 1.641, 1.647]}, "saddle": {"mean_distance_from_Be_to_its_3_nearest_O_Å": [1.581, 1.584, 1.586]}, "barrier_eV": [0.376, 0.363, 0.349]}, "biaxial_strain_on_(0 0 1)": {"strain_%": [-2.0, -1.0, 0.0, 1.0, 2.0], "stress_GPa": [-8.51, -4.05, 0.0, 3.64, 6.89], "volume_change_per_unit_strain": 1.36, "lowest_form": {"mean_distance_from_Be_to_its_4_nearest_O_Å": [1.626, 1.633, 1.641, 1.648, 1.655]}, "saddle": {"mean_distance_from_Be_to_its_3_nearest_O_Å": [1.576, 1.58, 1.584, 1.588, 1.592]}, "barrier_eV": [0.423, 0.393, 0.363, 0.334, 0.305]}, "uniaxial_stress_along_[1 0 0]_unless_another_is_named": {"strain_%": [-1.0, 0.0, 1.0], "stress_GPa": [-3.81, 0.0, 3.53], "volume_change_per_unit_strain": 0.65, "lowest_form": {"mean_distance_from_Be_to_its_4_nearest_O_Å": [1.637, 1.641, 1.644]}, "saddle": {"direction": ["[1 0 0]", null, "[0 1 0]"], "mean_distance_from_Be_to_its_3_nearest_O_Å": [1.583, 1.584, 1.587]}, "barrier_eV": [0.371, 0.363, 0.346]}}, "run_times": ["r²SCAN relaxation and search for lower states of the perfect supercell, in the DFT code (180 atoms): 416 s on 8 vCPUs (AMD EPYC).", "r²SCAN relaxation and search for lower states, in the DFT code (181 atoms): 470 s on 8 vCPUs (AMD EPYC 9755).", "r²SCAN relaxations and searches for lower states under strain of the perfect supercell, in the DFT code, 4 runs (180 atoms): 612 to 976 s each on 8 vCPUs (AMD EPYC).", "r²SCAN relaxations and searches for lower states under strain, in the DFT code (181 atoms): 2,785 s on 8 vCPUs (AMD EPYC 9755).", "r²SCAN saddle search and search for lower states, in the DFT code (181 atoms): 1,460 s on 8 vCPUs (AMD EPYC 9755).", "r²SCAN saddle searches and searches for lower states under strain, in the DFT code (181 atoms): 3,188 s on 8 vCPUs (AMD EPYC 9755).", "HSE06 relaxation and search for lower states of the perfect supercell, in the DFT code (180 atoms): 40 s on one H100.", "HSE06 relaxation and search for lower states, in the DFT code (181 atoms): 63 s on one H100.", "HSE06 saddle search and search for lower states, in the DFT code (181 atoms): 48 s on one H100.", "PBEsol relaxation and search for lower states of the perfect supercell, in the DFT code (180 atoms): 130 s on 8 vCPUs (AMD EPYC).", "PBEsol relaxation and search for lower states, in the DFT code (181 atoms): 195 s on 8 vCPUs (AMD EPYC 9755).", "PBEsol saddle search and search for lower states, in the DFT code (181 atoms): 258 s on 8 vCPUs (AMD EPYC 9755)."]}